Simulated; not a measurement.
{"formula": "Mg3Zn5", "space_group": "Cmmm", "property": "electric field gradients and quadrupole couplings", "method": {"name": "r²SCAN", "program": "dft", "known_error": "In our tests on 74 crystals, 83 quadrupole couplings of various elements lay typically 10% from the measured ones, and within 25% four times in five, though small ones can be far off."}, "caution": "Some of these results are doubtful; see the notes after them.", "values": {"sites": null}, "structure": {"cell": {"a": 7.585, "b": 8.401, "c": 4.159}, "sites": [["Mg", "2a", 0, 0, 0], ["Mg", "4j", 0, 0.2581, 0.5], ["Zn", "2b", 0.5, 0, 0], ["Zn", "4e", 0.25, 0.25, 0], ["Zn", "4h", 0.252, 0, 0.5]], "relaxed_in": "r²SCAN", "starting_structure": "a calculated one from the Alexandria database"}, "ground_state": {"method": "r²SCAN", "program": "dft", "energy_above_hull_meV_per_atom": 132, "magnetic_order": "none"}, "notes_on_the_results": {"notes": ["The gradients are for atoms at rest. Vzz is the tensor's principal value of largest size, in 10²¹ V/m², and η its asymmetry. C_Q is the size of eQVzz/h, for ⁶⁷Zn, which has spin 5/2 and Q = +122 mb (Stone, IAEA, INDC(NDS)-0833, 2021). A site's number counts its element's sites in the structure's order. None is given as a value, since a gradient at Zn didn't settle.", "At Zn1, Vzz = −1.54 along c and η = 0.41, so ⁶⁷Zn has C_Q = 4.54 MHz and its highest NQR line at 1.32 MHz. A coarser mesh of k-points changes it by 9%.", "At Zn2, Vzz = +0.69 at 54° to its shortest bond (to Mg) and η = 0.28, so ⁶⁷Zn has C_Q = 2.04 MHz and its highest NQR line at 0.603 MHz. A coarser mesh of k-points changes it by 19%.", "The gradient at Zn3 didn't settle, since its Vzz of about +0.42 changes by 0.14 on a coarser mesh of k-points.", "Vzz at other sites: Mg1 −0.47 (with η = 0.83, so of unsure sign), Mg2 +0.17.", "At another element's site that isn't called unsure, a coarser mesh of k-points may change the gradient by up to a quarter, or by 0.04 × 10²¹ V/m² where it is small."]}, "run_times": {"this_property": ["r²SCAN single point with electric field gradients, 2 runs (8 atoms): 20 s (1,458 k-points) and 25 s (3,072 k-points) on 16 vCPUs (Intel Xeon)."]}}